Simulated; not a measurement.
{"formula": "Ca3ZnMnO6", "space_group": "R-3c", "property": "relaxed structure and formation energy", "method": {"name": "r²SCAN+U (U = 1.7 eV on Mn)", "program": "dft", "known_error": "On oxides and halides with a U in our tests, it missed measured formation enthalpies by 0.03 eV per atom and volumes by 1% on average. Its competing phases and elements may have used any of our builds. Put on one zero, their energies agreed within 0.13 meV per atom in nine of ten, but about one magnetic run in fifty ended in another state."}, "notes": ["A learned potential took the relaxation's first steps, and DFT finished it. No distortion of lower symmetry was looked for, except any that an order of spins or orbitals brings, so the crystal may be unstable against one.", "The hull is built from a list of measured and predicted phases of these elements, in the same method. Most of those were relaxed by a learned potential and then loosely by DFT, which in a few left the potential's cell as it was.", "The energies of the metals with a U, and of O₂, F₂ and Cl₂, each have a shift that is fitted to measured formation enthalpies.", "The formation energy is relative to fcc Ca, hcp Zn, Mn's fitted energy and O₂'s fitted energy.", "Our list of phases has no other structure of this formula, so none was compared.", "In our tests on oxides, the gap in r²SCAN with a U missed measured ones by 0.5 eV on average, and was about as often too wide as too narrow.", "r²SCAN+U can choose the wrong magnetic order, or give one to a crystal that really has none."], "structure": {"cell": {"a": 9.116, "c": 10.589}, "sites": [["Ca", "18e", 0.3623, 0, 0.25], ["Zn", "6a", 0, 0, 0.25], ["Mn", "6b", 0, 0, 0], ["O", "36f", 0.0248, 0.1787, 0.3924]], "relaxed_in": "r²SCAN+U (U = 1.7 eV on Mn)", "before_relaxation": {"source": "a calculated one from the Materials Project", "space_group": "R-3c", "cell": {"a": 9.298, "c": 10.787}, "sites": [["Ca", "18e", 0.3632, 0, 0.25], ["Zn", "6a", 0, 0, 0.25], ["Mn", "6b", 0, 0, 0], ["O", "36f", 0.0243, 0.1775, 0.3928]]}}, "values": {"formation_energy_eV_per_atom": -2.685, "energy_above_hull_meV_per_atom": 0, "band_gap_eV": 3.02, "gap_is_direct": false, "least_direct_gap_eV": 3.12, "density_g_per_cm3": 4.4, "volume_Å3_per_atom": 11.55, "magnetic_order": "antiferromagnetic", "kind_of_order_is_decided_in_this_method": true, "net_moment_μB_per_formula_unit": 0.0, "dimensions_of_bonding": 3, "is_polar": false, "nearest_neighbours_Å": {"Mn–O": 1.91, "Zn–O": 2.15, "Ca–O": 2.35}, "neighbours": {"Ca": "8 O at 2.35 to 2.61 Å", "Zn": "6 O at 2.15 Å [distorted ZnO₆ trigonal prism]", "Mn": "6 O at 1.91 Å [MnO₆ octahedron]", "O": "1 Mn at 1.91 Å, 1 Zn at 2.15 Å and 4 Ca at 2.35 to 2.61 Å"}, "shortest_distances_of_other_pairs_Å": {"Zn–Mn": 2.65, "Ca–Mn": 3.05, "Ca–Zn": 3.3, "Ca–Ca": 3.41}, "lowest_mixture_of_other_formulas": [{"formula": "Ca2MnO4", "space_group": "I4_1/acd", "share_of_atoms": 0.636, "formation_energy_eV_per_atom": -2.784, "structure_is_from": "the Materials Project"}, {"formula": "CaO", "space_group": "Fm-3m", "share_of_atoms": 0.182, "formation_energy_eV_per_atom": -3.293, "structure_is_from": "the Materials Project"}, {"formula": "ZnO", "space_group": "P6_3mc", "share_of_atoms": 0.182, "formation_energy_eV_per_atom": -1.71, "structure_is_from": "the Materials Project"}], "energy_above_that_mixture_meV_per_atom": -4}, "measured": ["The measured magnetic order is antiferromagnetic, with k = 0, at 5 K, by neutron diffraction, on a powder (Lee et al., arXiv:2502.04919, 2025).", "The measured ordered moment of its Mn atoms is 2.36 μB, at 5 K, by neutron diffraction, on a powder (Lee et al., arXiv:2502.04919, 2025).", "The measured Néel temperature is 25 K, by susceptibility and heat capacity, on a polycrystal (Lee et al., arXiv:2502.04919, 2025).", "The measured direction of the moments is in the basal plane, at 5 K, by neutron diffraction, on a powder (Lee et al., arXiv:2502.04919, 2025).", "The measured Weiss temperature is −47 K, from a Curie–Weiss fit (quoted by Lee et al., arXiv:2502.04919, 2025).", "The measured top of the magnon band is about 5 meV, at 5 K, by inelastic neutron scattering, on a powder (Lee et al., arXiv:2502.04919, 2025).", "A real order can be non-collinear, or repeat over a longer distance than any of the few arrangements that are calculated.", "An ordered moment that is measured by neutrons includes the orbital part, and in an antiferromagnet is lowered by zero-point fluctuations of the spins, while a calculated one is the spin within a sphere."], "notes_on_the_results": {"notes": ["Through its 8 O, Ca shares faces with 4 Ca and 2 Mn, edges with 4 Ca and 3 Zn, and corners with 4 Ca, 2 Zn and 2 Mn. Through its 6 O, Zn shares faces with 2 Mn, edges with 9 Ca, and corners with 6 Ca. Through its 6 O, Mn shares faces with 6 Ca and 2 Zn, and corners with 6 Ca.", "The relaxed crystal is itself among the listed phases, one from the Materials Project, and the Materials Project or the COD lists a sample in its space group.", "Occupations of the d shells' natural orbitals, out of 1 for each spin, with U = 1.7 eV on Mn: Mn, majority 1.00, 0.99 × 2, 0.49 × 2 and minority 0.34 × 2, 0.14 × 2, 0.13.", "The band gap is indirect, from a point near k = (0.06, 0.05, 0.84) to Γ. The least direct gap lies at the zone-boundary point k = (0.5, 0.5, 0). Here k is in the reciprocal axes of the conventional cell."]}, "run_times": {"relaxation_and_ground_state": ["r²SCAN+U single point, 4 runs (22 atoms, spin-polarised): from 13 s (54 k-points, light settings) to 16 s (54 k-points) on 4 vCPUs (AMD EPYC), summing to 59 s.", "r²SCAN+U single point, 6 runs (spin-polarised): from 13 s (22 atoms, 175 k-points) to 21 s (44 atoms, 32 k-points, light settings) on 16 vCPUs (AMD EPYC), summing to 98 s.", "r²SCAN+U relaxation (22 atoms, 54 k-points, spin-polarised, 5 steps): 14 s on 16 vCPUs (AMD EPYC).", "r²SCAN+U single point (22 atoms, 54 k-points, light settings): 10 s on 4 vCPUs (AMD EPYC).", "r²SCAN+U single point with band energies, 3 runs (22 atoms, 175 k-points, spin-polarised): from 16 s (bands at 21 k-points) to 24 s (bands at 47 k-points) on 16 vCPUs (AMD EPYC), summing to 58 s.", "Together these used 50 vCPU-minutes."]}}